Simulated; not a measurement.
{"material": "amorphous SiO₂/largely crystalline HfO₂ with an oxide layer of 50% Ba and 50% Tl, at 10.9×10¹⁴ cations/cm²", "family": "thinner and thicker dipole layers between amorphous silica and largely crystalline hafnia", "design": {"dopant": "Tl", "codopant": "Ba", "share": 50, "cations": 12}, "added_cations_1e14_per_cm2": {"Ba": 5.44, "Tl": 5.44}, "method": "Learned potentials made this structure. NEP89 quenched the two films, and PET-MAD relaxed them, and then, with every mass set to 25 u, melted the middle of the stack at 5000 K, held it at 3200 K for 4.5 ps, cooled it to 1400 K in 9 ps and then to 100 K, and relaxed it. r²SCAN at 500 eV (PAW, Γ point, dipole correction) then relaxed it for up to 12 steps, towards 0.12 eV/Å. Atoms tagged 0 stayed where the potentials put them, and those tagged 2 moved as one body. The undoped stacks' and crystalline oxides' values were calculated beforehand in the DFT code, with the same PAW files. A threshold shift is the vacuum step of a blank, which is the same stack with a layer of HfO₂, less this stack's. The blank's layer has as many cations as this one. What HSE06 adds to the blank is taken from a blank with eight. No cell was tested for whether bonds still join the silica to the hafnia.", "check_against_measurements": "At this dose the method failed its check. With La, Al and Y, mean shifts from the blank were 0.37 V off, where predicting no shift gives 0.29, though the three came out in the measured order. From the stack with no layer, which wasn't the check's zero, they were 0.20 V off. The measured values were interpolated or scaled from other doses, and the other elements and quantities are unchecked at this one. No measured shift was compared for Ba. No measured shift was compared for Tl.", "limits": "There is no silicon channel, gate metal or fixed charge, and the layer was put at the interface by hand. The potentials have no explicit long-range electrostatics. PET-MAD's energies favour large dipoles more than r²SCAN's do, so it probably exaggerates differences between layers. The slab's free faces can set its gap. The melt's height is fixed by an assumed volume for each oxide, which the added thickness mostly repeats.", "note": "This is one small glass. Its step scatters from glass to glass by 0.6 to 1.2 V, depending on the layer, so only the mean of many is a prediction. A state's shares are as the DFT code divides it among the atoms, and another division would give other shares.", "zero_of_the_shifts": "The blank only adds HfO₂ to HfO₂, which should shift nothing, yet its vacuum step lies 0.41 ± 0.05 V from that of the stack with no layer, for an unknown cause. So the zero of these shifts is unsure by about that much, and those from the blank were mostly more negative than the measured ones.", "threshold_shift_of_all_cells_V": {"mean": -1.543, "standard_error": 0.081, "cells": 124, "mean_from_the_stack_with_no_layer": -1.138}, "r2SCAN": {"vacuum_step_hafnia_less_silica_eV": 1.272, "slab_gap_eV": 2.368, "highest_filled_state_shares": {"O": 0.52, "Si": 0.01, "Hf": 0.02, "Tl": 0.43, "Ba": 0.02}, "lowest_empty_state_shares": {"O": 0.7, "Si": 0.27, "Hf": 0.0, "Tl": 0.01, "Ba": 0.01}, "threshold_shift_V": -3.195, "largest_force_left_eV_per_angstrom": 0.393, "dopants": {"Ba": {"effective_coordination_number": 4.43, "oxygen_bond_angstrom": 2.658, "share_of_its_oxygens_on_Si": 0.57, "share_of_its_oxygens_on_Hf": 0.43}, "Tl": {"effective_coordination_number": 3.07, "oxygen_bond_angstrom": 2.512, "share_of_its_oxygens_on_Si": 0.56, "share_of_its_oxygens_on_Hf": 0.5}}, "Si_O_Si_bridges": 42, "oxygens_on_one_Si": 12, "O_O_bonds": 0}, "structure_from_the_learned_potentials": {"cell_angstrom": [10.5, 10.5, 31.0], "elements": "O O O O O O Si O Si Si Si O O O O O Si Si Si O O O O O O Si Si Si O O O Si O O O O Si O O O O Si O O O O Si Si O O Si Si O O Si O O O O O Si Si Si Si O O O Si O O O Si O O Hf O O Hf Hf Hf O O O Hf O O O O Hf O O O Hf O O Hf O O O O Hf O Hf O O Hf O O O O O O Hf Hf Hf O Hf Hf O O O Hf Hf O Hf O O O Hf O Hf O O O O O O O O Hf Hf O O Hf Tl Ba Tl Ba O O O Tl Ba O O O O Tl Tl O Tl Ba Ba Ba O", "tags": "010001100100101110101101100111011110100001101111011100001100000110101010222211121121122122122121222111221222211122111111122211121211212121222211111111111111111111111", "positions_angstrom": [[2.609, 7.785, 8.392], [3.742, 2.505, 12.187], [5.663, 5.964, 8.609], [4.306, 8.141, 6.444], [8.296, 1.01, 6.28], [5.651, 6.65, 14.691], [7.902, 10.108, 11.431], [8.242, 5.737, 7.604], [5.286, 4.387, 8.542], [8.128, 3.387, 14.895], [10.488, 8.053, 6.558], [6.395, 3.799, 7.533], [2.665, 2.945, 9.738], [2.153, 3.563, 5.824], [5.144, 3.735, 10.024], [1.122, 9.769, 9.699], [0.708, 5.971, 11.332], [8.825, 5.439, 6.117], [1.258, 8.198, 9.234], [3.838, 4.085, 7.881], [4.617, 1.177, 10.151], [1.312, 5.757, 12.808], [0.274, 1.742, 6.113], [7.546, 6.837, 9.995], [0.573, 1.15, 15.527], [6.728, 1.001, 6.61], [0.624, 3.317, 6.358], [7.26, 6.451, 14.36], [8.193, 8.56, 11.836], [9.329, 0.084, 10.793], [6.477, 1.127, 8.238], [5.674, 0.305, 9.353], [6.678, 2.725, 14.953], [3.852, 5.76, 12.354], [2.771, 4.59, 14.677], [6.797, 8.0, 7.628], [1.135, 3.344, 9.47], [1.538, 8.068, 6.04], [9.853, 0.628, 8.308], [2.889, 5.972, 6.368], [6.051, 10.086, 6.186], [2.849, 5.774, 13.588], [0.407, 2.006, 10.124], [4.785, 4.361, 5.464], [4.866, 8.795, 13.198], [0.768, 4.622, 10.408], [4.56, 7.956, 14.535], [10.479, 0.47, 9.758], [9.567, 6.902, 5.82], [7.781, 5.056, 15.092], [9.805, 1.294, 16.545], [8.2, 6.992, 11.503], [9.976, 4.324, 5.788], [4.895, 9.647, 8.508], [7.15, 6.618, 8.421], [6.222, 2.207, 5.627], [3.08, 7.192, 14.45], [1.384, 7.255, 10.55], [7.487, 4.775, 5.354], [0.604, 3.731, 7.912], [3.409, 4.463, 6.346], [5.507, 8.925, 7.19], [6.265, 3.812, 5.913], [4.007, 2.643, 10.641], [8.053, 7.664, 15.017], [0.049, 7.833, 8.209], [7.477, 0.575, 12.595], [2.859, 7.511, 6.808], [9.646, 6.329, 11.47], [9.984, 9.557, 6.208], [7.333, 6.29, 12.684], [9.77, 0.587, 6.701], [8.831, 3.732, 23.631], [1.838, 8.983, 23.638], [7.081, 10.397, 24.117], [3.581, 1.337, 25.646], [0.086, 2.387, 21.583], [3.667, 0.863, 20.158], [1.889, 3.451, 21.465], [5.333, 2.484, 25.219], [3.523, 7.609, 21.614], [5.331, 4.849, 19.903], [3.586, 9.028, 25.597], [0.061, 0.938, 20.119], [1.694, 10.048, 19.926], [1.834, 6.261, 23.829], [7.084, 6.588, 25.641], [0.048, 4.882, 22.012], [7.082, 5.146, 24.115], [1.833, 3.733, 23.634], [8.901, 4.855, 19.944], [5.336, 3.73, 23.632], [3.582, 10.396, 24.12], [7.097, 4.912, 21.887], [8.832, 8.981, 23.635], [7.063, 6.215, 20.091], [0.084, 6.587, 25.643], [5.331, 1.009, 23.831], [7.083, 1.338, 25.641], [1.681, 7.372, 19.864], [0.074, 6.171, 20.447], [7.081, 6.418, 18.04], [8.832, 2.484, 25.216], [3.584, 3.779, 25.591], [5.291, 7.393, 19.855], [1.835, 7.732, 25.221], [1.833, 1.011, 23.83], [0.082, 1.339, 25.644], [3.585, 6.586, 25.642], [3.625, 2.372, 21.683], [0.086, 7.605, 21.869], [3.592, 4.889, 21.904], [0.083, 10.398, 24.119], [3.583, 5.146, 24.115], [8.851, 8.761, 21.489], [7.107, 10.111, 22.059], [5.327, 3.54, 21.48], [3.573, 6.142, 20.105], [7.07, 2.384, 21.926], [3.589, 10.126, 21.865], [8.672, 2.132, 19.978], [5.334, 7.733, 25.217], [1.833, 2.484, 25.219], [0.082, 9.029, 25.594], [5.302, 8.685, 21.479], [5.541, 10.053, 19.992], [0.048, 10.162, 21.92], [8.833, 1.008, 23.829], [1.792, 8.766, 21.476], [5.331, 8.981, 23.632], [7.082, 0.92, 20.551], [7.086, 7.638, 21.615], [5.334, 6.258, 23.826], [5.441, 2.068, 19.955], [7.08, 9.03, 25.591], [3.624, 0.415, 18.182], [7.083, 3.781, 25.593], [8.671, 0.146, 16.408], [0.08, 3.78, 25.59], [0.083, 5.148, 24.116], [8.834, 7.733, 25.22], [8.834, 6.26, 23.829], [1.927, 2.061, 19.882], [8.814, 3.539, 21.523], [9.18, 6.738, 17.082], [6.585, 9.06, 17.567], [1.51, 5.046, 17.239], [5.284, 0.932, 13.852], [3.415, 6.198, 18.059], [8.73, 10.141, 19.985], [8.948, 7.366, 19.928], [8.006, 2.995, 11.564], [5.123, 4.956, 16.701], [10.464, 1.342, 18.053], [9.11, 2.838, 16.167], [9.08, 3.263, 13.595], [1.748, 4.847, 20.0], [9.583, 9.557, 14.364], [2.364, 2.115, 17.375], [4.627, 8.851, 15.87], [7.649, 3.358, 18.181], [4.64, 7.525, 11.04], [2.471, 8.747, 17.594], [1.182, 2.814, 13.67], [6.709, 10.006, 10.301]]}, "structure_after_r2SCAN": {"cell_angstrom": [10.5, 10.5, 31.0], "elements": "O O O O O O Si O Si Si Si O O O O O Si Si Si O O O O O O Si Si Si O O O Si O O O O Si O O O O Si O O O O Si Si O O Si Si O O Si O O O O O Si Si Si Si O O O Si O O O Si O O Hf O O Hf Hf Hf O O O Hf O O O O Hf O O O Hf O O Hf O O O O Hf O Hf O O Hf O O O O O O Hf Hf Hf O Hf Hf O O O Hf Hf O Hf O O O Hf O Hf O O O O O O O O Hf Hf O O Hf Tl Ba Tl Ba O O O Tl Ba O O O O Tl Tl O Tl Ba Ba Ba O", "tags": "010001100100101110101101100111011110100001101111011100001100000110101010222211121121122122122121222111221222211122111111122211121211212121222211111111111111111111111", "positions_angstrom": [[2.609, 7.785, 8.392], [3.668, 2.539, 12.125], [5.663, 5.964, 8.609], [4.306, 8.141, 6.444], [8.296, 1.01, 6.28], [5.537, 6.932, 14.521], [7.988, 10.051, 11.418], [8.242, 5.737, 7.604], [5.286, 4.387, 8.542], [8.212, 3.739, 14.435], [10.488, 8.053, 6.558], [6.395, 3.799, 7.533], [2.708, 2.825, 9.612], [2.153, 3.563, 5.824], [5.134, 3.717, 10.002], [1.147, 9.801, 9.658], [0.691, 5.964, 11.294], [8.825, 5.439, 6.117], [1.252, 8.222, 9.232], [3.838, 4.085, 7.881], [4.68, 1.15, 10.196], [1.27, 5.869, 12.783], [0.274, 1.742, 6.113], [7.551, 6.863, 9.942], [0.43, 1.298, 15.223], [6.728, 1.001, 6.61], [0.624, 3.317, 6.358], [7.135, 6.671, 14.187], [8.461, 8.52, 11.675], [9.358, 0.164, 10.782], [6.477, 1.127, 8.238], [5.72, 0.281, 9.372], [6.887, 2.95, 13.996], [3.746, 5.844, 12.114], [2.893, 4.87, 14.579], [6.797, 8.0, 7.628], [1.19, 3.33, 9.448], [1.538, 8.068, 6.04], [9.853, 0.628, 8.308], [2.889, 5.972, 6.368], [6.051, 10.086, 6.186], [2.853, 5.976, 13.424], [0.441, 2.028, 10.104], [4.785, 4.361, 5.464], [4.88, 8.971, 12.874], [0.956, 4.628, 10.388], [4.493, 8.246, 14.256], [10.504, 0.505, 9.752], [9.567, 6.902, 5.82], [7.662, 5.279, 14.889], [9.624, 1.544, 16.178], [8.235, 6.963, 11.424], [9.976, 4.324, 5.788], [4.895, 9.647, 8.508], [7.15, 6.618, 8.421], [6.222, 2.207, 5.627], [3.028, 7.474, 14.127], [1.301, 7.294, 10.54], [7.487, 4.775, 5.354], [0.604, 3.731, 7.912], [3.409, 4.463, 6.346], [5.507, 8.925, 7.19], [6.265, 3.812, 5.913], [4.005, 2.615, 10.595], [7.949, 7.92, 14.71], [0.049, 7.833, 8.209], [7.578, 0.382, 12.68], [2.859, 7.511, 6.808], [9.592, 6.134, 11.337], [9.984, 9.557, 6.208], [7.196, 6.41, 12.524], [9.77, 0.587, 6.701], [8.579, 4.399, 23.196], [1.586, 9.65, 23.203], [6.829, 11.063, 23.682], [3.329, 2.004, 25.21], [-0.146, 3.036, 21.204], [3.417, 1.508, 19.742], [1.636, 4.116, 21.043], [5.081, 3.151, 24.784], [3.278, 8.262, 21.192], [5.056, 5.494, 19.457], [3.335, 9.695, 25.162], [-0.173, 1.558, 19.761], [1.529, 10.708, 19.524], [1.582, 6.928, 23.394], [6.832, 7.254, 25.206], [-0.194, 5.539, 21.575], [6.831, 5.813, 23.68], [1.582, 4.4, 23.199], [8.69, 5.473, 19.507], [5.084, 4.397, 23.198], [3.33, 11.063, 23.685], [6.848, 5.558, 21.435], [8.581, 9.648, 23.2], [6.804, 6.845, 19.73], [-0.168, 7.254, 25.208], [5.08, 1.676, 23.396], [6.831, 2.005, 25.206], [1.434, 8.037, 19.443], [-0.169, 6.827, 20.026], [6.879, 6.956, 17.656], [8.58, 3.151, 24.781], [3.332, 4.446, 25.156], [5.064, 8.042, 19.438], [1.583, 8.399, 24.786], [1.582, 1.678, 23.395], [-0.17, 2.006, 25.208], [3.333, 7.252, 25.206], [3.377, 3.02, 21.231], [-0.164, 8.257, 21.435], [3.339, 5.543, 21.461], [-0.169, 11.064, 23.684], [3.332, 5.813, 23.68], [8.582, 9.404, 21.076], [6.841, 10.771, 21.62], [5.074, 4.181, 21.044], [3.292, 6.811, 19.702], [6.827, 3.039, 21.478], [3.354, 10.78, 21.451], [8.482, 2.75, 19.578], [5.082, 8.4, 24.782], [1.581, 3.15, 24.784], [-0.17, 9.696, 25.159], [5.051, 9.35, 21.072], [5.271, 10.708, 19.571], [-0.201, 10.804, 21.472], [8.581, 1.675, 23.394], [1.554, 9.41, 21.067], [5.08, 9.648, 23.197], [6.836, 1.574, 20.115], [6.822, 8.287, 21.225], [5.082, 6.925, 23.391], [5.204, 2.734, 19.505], [6.829, 9.696, 25.156], [3.407, 1.111, 17.727], [6.831, 4.447, 25.158], [8.489, 0.401, 16.046], [-0.172, 4.447, 25.155], [-0.169, 5.815, 23.681], [8.582, 8.4, 24.785], [8.582, 6.927, 23.394], [1.648, 2.718, 19.463], [8.591, 4.172, 21.107], [9.016, 7.442, 16.882], [6.332, 9.566, 17.341], [1.299, 5.753, 16.69], [5.328, 0.993, 13.738], [3.156, 6.867, 17.648], [8.445, 10.756, 19.562], [8.66, 7.995, 19.539], [7.789, 2.932, 11.595], [4.866, 5.418, 16.652], [10.239, 1.712, 17.681], [8.989, 3.07, 15.748], [9.285, 3.792, 13.238], [1.494, 5.505, 19.563], [9.653, 9.653, 14.185], [2.001, 2.766, 17.047], [4.489, 9.303, 15.473], [7.645, 4.014, 17.739], [4.691, 7.577, 10.871], [2.141, 9.485, 17.176], [1.249, 3.044, 13.524], [6.78, 9.982, 10.285]]}, "run_times": ["melt and quench of 2 cells with the learned potential PET-MAD, 64 runs (165 atoms): 3,746 to 5,618 s each on 4 vCPUs (AMD EPYC).", "r²SCAN relaxation, 124 runs (165 atoms): 135 to 843 s each on 16 vCPUs (AMD EPYC, Intel Xeon).", "HSE06 single point, 4 runs (165 atoms): 507 to 550 s each on 16 vCPUs (AMD EPYC)."]}